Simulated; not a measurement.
{"formula": "YCoB2", "space_group": "Pnma", "property": "infrared spectrum", "method": {"name": "PBEsol+U (U = 3.32 eV on Co), from the harmonic vibrations at Γ and the Born charges", "program": "dft", "known_error": "In our tests of r²SCAN on 200 measured infrared and Raman lines of 41 crystals, half of the frequencies were within 1.6% and nine in ten within 7%, soft ones worst, but no intensity was compared with a measurement; none of those tests was on a magnet or was in PBEsol+U."}, "notes": ["By symmetry, the optical modes are 7Ag + 5B1g + 7B2g + 5B3g, seen in Raman spectra alone; 6B1u + 4B2u + 6B3u, seen in infrared spectra alone; and 5Au, seen in neither.", "Only a few kinds of bond are examined in naming a mode's motion, so it may also stretch others.", "The lines are at their harmonic, transverse frequencies. Stability away from Γ wasn't calculated. Intensities are areas, averaged over directions and for a mole of the formula as it's written. A relative one has the largest as 100, and is null where symmetry forbids the line. Brackets give the direction of the field that is absorbed. Only the main shares of the kinetic energy are given.", "The remaining notes are on the crystal's structure and ground state.", "r²SCAN puts the magnetic metals Cr, Fe and Co too low in energy beside many of their compounds, so one that has been made can seem unstable, most of all where that element is among its competing phases.", "r²SCAN can choose the wrong magnetic order, or give one to a crystal that really has none."], "caution": "The crystal's structure or ground state is in some doubt; see the notes after the results.", "values": {"infrared_active_lines": 16, "strongest_line_cm-1": null}, "structure": {"cell": {"a": 5.766, "b": 5.222, "c": 6.096}, "sites": [["Y", "4c", 0.0053, 0.25, 0.1571], ["Co", "4c", 0.1824, 0.25, 0.6805], ["B", "8d", 0.1251, 0.5884, 0.4576]], "relaxed_in": "r²SCAN", "starting_structure": "a calculated one from the Alexandria database"}, "ground_state": {"method": "r²SCAN", "program": "dft", "energy_above_hull_meV_per_atom": 77, "magnetic_order": "antiferromagnetic"}, "notes_on_the_results": {"notes": ["In r²SCAN the gap is under 0.3 eV, so the crystal was relaxed again in PBEsol+U, with a U of 3.32 eV on Co. These results are for that crystal, and the structure that is given is the one from which it began. The new cell is 1.1% smaller, and its gap on the k-mesh is 0.13 eV. In PBEsol+U the gap is only 0.08 eV, under our limit of 0.1 eV, below which the response to a field may not be converged. So the spectrum's numbers are only as calculated, and none but the number of lines counts as a value.", "The Born charges, as means over directions and each element's atoms, are 4.02 for Y, −4.68 for Co and 0.33 for B. A line's dipole needn't follow from the mean Born charges, since their principal values run from 3.24 to 4.85 for Y, from −5.85 to −4.09 for Co and from −0.72 to 1.35 for B.", "The remaining notes are on the crystal's structure and ground state.", "Calculated moments can open a gap as narrow as this crystal's in one that is really a metal, as r²SCAN's do in TaSe₂, though a real gap may also be wider."]}, "run_times": {"this_property": ["r²SCAN+U single point, 6 runs (16 atoms, spin-polarised): from 12 s (36 k-points, light settings) to 46 s (54 k-points) on 4 vCPUs (Intel Xeon), summing to 2.9 min.", "r²SCAN+U single point, 2 runs (16 atoms, spin-polarised): 8 s (200 k-points) and 12 s (256 k-points) on 16 vCPUs (AMD EPYC).", "r²SCAN+U search for the lowest filling of the orbitals, 2 runs (16 atoms, 3×3×3 k-mesh, spin-polarised, light settings): 33 to 74 s each on 4 vCPUs (Intel Xeon).", "r²SCAN+U relaxation (16 atoms, 120 k-points, spin-polarised, 7 steps): 27 s on 16 vCPUs (Intel Xeon).", "PBEsol+U single point, 9 runs (16 atoms, spin-polarised): from 10 s (36 k-points, light settings) to 61 s (256 k-points) on 4 vCPUs (Intel Xeon), summing to 3.3 min.", "PBEsol+U single point (16 atoms, 490 k-points, spin-polarised): 33 s on 16 vCPUs (Intel Xeon).", "PBEsol+U search for the lowest filling of the orbitals, 2 runs (16 atoms, 3×3×3 k-mesh, spin-polarised, light settings): 25 to 32 s each on 4 vCPUs (Intel Xeon).", "PBEsol+U relaxation, 2 runs (16 atoms, spin-polarised): 17 s (216 k-points, 2 steps) and 25 s (120 k-points, 7 steps) on 16 vCPUs (Intel Xeon).", "PBEsol+U single point with band energies, 3 runs (16 atoms, 490 k-points, spin-polarised): from 34 s (bands at 25 k-points) to 47 s (bands at 145 k-points) on 16 vCPUs (Intel Xeon), summing to 1.9 min.", "PBEsol+U DFPT Γ-point phonons, permittivity and Born charges with their ground state (16 atoms, 216 k-points, further k-points of its own for the field's response, spin-polarised): 6.8 min on 16 vCPUs (Intel Xeon).", "Together these used 3.5 vCPU-hours."]}}